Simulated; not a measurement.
{"formula": "Ba3Cu2O4F2", "space_group": "I4/mmm", "property": "effective masses", "method": {"name": "r²SCAN without spin–orbit coupling or phonons, as the bare bands' conductivity masses, averaged over each edge's carriers at 300 K", "program": "The DFT code and BoltzTraP2 26.3.1", "known_error": "We have no test on magnets, whose masses depend strongly on the functional."}, "notes": ["A carrier's mass is the harmonic mean over directions.", "The distance to the next band is the least at one k-point, among the states within 0.1 eV of the edge.", "The moments are held in their order, which a real crystal may have lost at 300 K. Another order, even of nearly the same energy, can halve or double a heavy mass.", "Values are capped at 50 mₑ. A heavier mass is only rough, and the interpolation's noise can make it far too light.", "The remaining notes are on the crystal's structure and ground state.", "r²SCAN can choose the wrong magnetic order, or give one to a crystal that really has none."], "caution": "Some of these results are doubtful; see the notes after them.", "values": {"electron_mass_mₑ": 0.86, "electron_masses_by_direction_mₑ": {"in the ab plane": 0.58, "along c": "over 50"}, "electron_density_of_states_mass_mₑ": 2.7, "effective_density_of_conduction_states_at_300_K_per_cm3": 1.1e+20, "distance_to_the_next_conduction_band_of_its_spin_eV": 0.0, "hole_mass_mₑ": 0.5, "hole_masses_by_direction_mₑ": {"in the ab plane": 0.34, "along c": "over 50"}, "hole_density_of_states_mass_mₑ": 3.0, "effective_density_of_valence_states_at_300_K_per_cm3": 1.3e+20, "distance_to_the_next_valence_band_of_its_spin_eV": 0.0}, "structure": {"cell": {"a": 3.941, "c": 22.139}, "sites": [["Ba", "2a", 0, 0, 0], ["Ba", "4e", 0, 0, 0.1705], ["Cu", "4e", 0, 0, 0.4136], ["O", "8g", 0, 0.5, 0.0874], ["F", "4e", 0, 0, 0.2945]], "relaxed_in": "r²SCAN", "starting_structure": "a calculated one from the Alexandria database"}, "ground_state": {"method": "r²SCAN", "program": "dft", "energy_above_hull_meV_per_atom": 24, "magnetic_order": "antiferromagnetic"}, "notes_on_the_results": {"notes": ["Electrons: 0.58 mₑ in the ab plane and 5000 along c, with a harmonic mean of 0.86. Their density-of-states mass, with all bands and valleys, is 2.72 mₑ. Two bands of one spin meet at the edge.", "Holes: 0.34 mₑ in the ab plane and over 14000 along c, with a harmonic mean of 0.50. Their density-of-states mass, with all bands and valleys, is 3.04 mₑ. Two bands of one spin meet at the edge.", "The gap of these bands, 0.26 eV, is well under HSE06's, 2.33, but HSE06 can overstate the gaps of such compounds, so either may be the nearer.", "The magnetic cell is twice as large as the crystal's primitive cell. That folds the bands, so the next band can be the same one, brought from another wavevector.", "The remaining notes are on the crystal's structure and ground state.", "Without a U, the gap in r²SCAN of a compound with moments on an open d shell can be several times too narrow."]}, "run_times": {"this_property": ["r²SCAN single point with band energies, 7 runs (22 atoms, 128 k-points, spin-polarised): from 69 s (bands at 2 k-points) to 3.5 min (bands at 320 k-points) on 16 vCPUs (AMD EPYC), summing to 16 min.", "BoltzTraP2, band interpolation and Boltzmann transport (22 atoms, 8 bands, 685 irreducible k-points): 13 s on 4 vCPUs (Intel Xeon).", "Together these used 4.3 vCPU-hours."]}}